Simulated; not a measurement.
{"formula": "Li2MnUTe4", "space_group": "P2/m", "property": "band gap", "method": {"name": "HSE06, without phonons or spin–orbit coupling", "program": "dft", "known_error": "We have no test on such magnets, and in our tests on four magnetic dioxides of actinides HSE06 missed the measured gap by 0.3 eV on average."}, "notes": ["HSE06 can hold up moments and open a false gap in a compound that is really a metal, as many with one d electron or a mixed valence are.", "HSE06 with spin–orbit coupling isn't set up here for magnets.", "Spin–orbit coupling, which is left out, splits a partly filled f shell, and may change this gap markedly.", "Coordinates of k are in the reciprocal axes of the conventional cell.", "The remaining notes are on the crystal's structure and ground state.", "A partly filled 5f shell has several states in r²SCAN, and a calculation can end in one that is up to 0.1 eV per atom above the lowest, with another gap and another ranking of the magnetic orders. In our tests, r²SCAN's volumes for metals with moments on uranium ran from 4% too small to 7% too large.", "DFT can miss strong correlation in the 5f bands of uranium, so the real states at the Fermi level may be quite different.", "r²SCAN+rVV10 can give a metal moments that are too large, or that the real one lacks, and can choose the wrong order."], "caution": "The crystal's structure or ground state is in some doubt; see the notes after the results.", "structure": {"cell": {"a": 7.285, "b": 4.274, "c": 7.339, "beta": 109.33}, "sites": [["Li", "1a", 0, 0, 0], ["Li", "1e", 0.5, 0.5, 0], ["Mn", "1f", 0, 0.5, 0.5], ["U", "1g", 0.5, 0, 0.5], ["Te", "2m", 0.2353, 0, 0.7414], ["Te", "2n", 0.2406, 0.5, 0.2425]], "relaxed_in": "r²SCAN+rVV10", "starting_structure": "a calculated one from the Alexandria database"}, "values": {"band_gap_eV": 1.08, "gap_type": "direct", "valence_top_at": "zone-boundary point k = (0, 0.5, 0)", "conduction_bottom_at": "zone-boundary point k = (0, 0.5, 0)", "least_direct_gap_eV": 1.08, "band_gap_with_spin_orbit_eV": null}, "ground_state": {"method": "r²SCAN+rVV10", "program": "dft", "energy_above_hull_meV_per_atom": 48, "band_gap_eV": 0.0, "band_gap_with_spin_orbit_eV": 0.0, "magnetic_order": "ferromagnetic", "kind_of_order_is_decided_in_this_method": false}, "notes_on_the_results": {"notes": ["Both edges belong to the majority spin.", "The structure was relaxed as a metal's, since r²SCAN+rVV10 leaves it no gap.", "The remaining notes are on the crystal's structure and ground state.", "The ground state's moments on uranium are the spins alone, without the orbital moments that spin–orbit coupling brings. The real moments on uranium, and their order, may be quite different, and in many such metals they vanish.", "The magnetic order is undecided, since the lowest states are too close to rank with confidence."]}, "run_times": {"this_property": ["HSE06 single point with band energies, 2 runs (8 atoms, 80 k-points, bands at 10 k-points, spin-polarised): 15 to 39 min each on 16 vCPUs (Intel Xeon).", "PBEsol+U single point, with its SCF unconverged (8 atoms, 12 k-points, spin-polarised): 87 s on 4 vCPUs (Intel Xeon).", "PBEsol+U single point, 2 runs (8 atoms, 12 k-points, spin-polarised): 10 s to 4.0 min each on 4 vCPUs (Intel Xeon).", "PBEsol+U search for the lowest filling of the orbitals (8 atoms, 12 k-points, spin-polarised, light settings): 3.3 min on 4 vCPUs (Intel Xeon).", "Together these used 15 vCPU-hours."]}}